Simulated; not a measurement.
{"formula": "LaTe2", "space_group": "Immm", "property": "spin–orbit splittings at the band edges", "method": {"name": "r²SCAN with spin–orbit coupling", "program": "dft", "known_error": "In our tests on 11 semiconductors with no atom heavier than tellurium, r²SCAN's split-off energies were typically 5% under the measured ones (in Carrier and Wei, arXiv:cond-mat/0403409), while its gaps are usually too narrow, and its spin splittings have had only one test against measurement (Sakano et al., arXiv:1205.3005)."}, "notes": ["The bands, and so the gap, were made self-consistent with spin–orbit coupling, with no atom moved.", "The crystal has an inversion, which with time reversal keeps every level twofold, so no band's spins are split.", "Coordinates of k are in the reciprocal axes of the conventional cell.", "The remaining notes are on the crystal's structure and ground state.", "The ground state's two gaps alone don't show whether spin–orbit coupling has inverted the bands."], "caution": "Some of these results are doubtful; see the notes after them.", "values": {"r²SCAN_gap_without_the_coupling_eV": 0.16, "r²SCAN_gap_with_the_coupling_eV": 0.09, "valence_top_at": "Γ", "conduction_bottom_at": "zone-boundary point k = (0.5, 0.5, 0)", "valence_spin_splitting_meV": 0, "valence_spin_splitting_coefficient_α_eV_Å": 0, "conduction_spin_splitting_meV": 0, "conduction_spin_splitting_coefficient_α_eV_Å": 0}, "structure": {"cell": {"a": 4.55, "b": 6.313, "c": 14.764}, "sites": [["La", "4i", 0, 0, 0.3517], ["Te", "4g", 0, 0.2805, 0], ["Te", "4j", 0.5, 0, 0.2028]], "relaxed_in": "r²SCAN+rVV10", "starting_structure": "a calculated one from the Alexandria database"}, "ground_state": {"method": "r²SCAN+rVV10", "program": "dft", "energy_above_hull_meV_per_atom": 80, "magnetic_order": "none"}, "notes_on_the_results": {"notes": ["In so narrow a gap the coupling may have inverted the bands, which this calculation doesn't check.", "Without the coupling, neither edge is a threefold level that lies clear of the other bands, so no split-off energy is given.", "The remaining notes are on the crystal's structure and ground state.", "The crystal's relaxation began in space group C2/m with 6 atoms in the primitive cell, and ended within 0.03 Å of the higher symmetry of space group Immm.", "The crystal lies 80 meV per atom above another structure of this formula, one from the Materials Project in space group P4bm.", "In r²SCAN+rVV10, a gap as narrow as this crystal's is often half the real one, or less."]}, "run_times": {"this_property": ["r²SCAN single point, 2 runs (6 atoms): 6 s (48 k-points) and 24 s (200 k-points) on 4 vCPUs (Intel Xeon).", "r²SCAN single point with band energies (6 atoms, 135 k-points, bands at 175 k-points): 10 s on 16 vCPUs (Intel Xeon).", "r²SCAN single point with band energies, 5 runs (6 atoms, 135 k-points): from 12 s (bands at 10 k-points) to 64 s (bands at 118 k-points) on 4 vCPUs (Intel Xeon), summing to 2.1 min.", "r²SCAN+SOC single point with band energies (6 atoms, 72 k-points, with a search for the band edges over many further k-points): 26 s on 16 vCPUs (Intel Xeon).", "Together these used 20 vCPU-minutes."]}}